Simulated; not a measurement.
{"formula": "InSnP14", "space_group": "Pnma", "property": "Mössbauer parameters", "of": {"nucleus": "119Sn"}, "method": {"name": "r²SCAN", "program": "dft", "known_error": "In our tests its isomer shifts missed 27 measured ones by 0.12 mm/s on average, and its splittings were typically a quarter off, and too large for tin(II)."}, "notes": ["The parameters are for atoms at rest. Velocities are for the γ ray of 23.87 keV. The splitting has the sign of eQVzz, for the excited level's tabulated quadrupole moment Q of −132 mb (Stone, IAEA, INDC(NDS)-0833, 2021).", "The isomer shift is against CaSnO₃ or SnO₂, from the density at the nucleus by a straight line that is fitted to the measured shifts of 27 sites. How well it ranks similar crystals hasn't been tested.", "Spin–orbit coupling is left out, which can move the gradients at and beside In and Sn. In our tests it moved some heavy elements' by next to nothing, and Bi's in Bi₂Se₃ by over half."], "values": {"sites": {"Sn": {"isomer_shift_mm_per_s": 3.3, "quadrupole_splitting_mm_per_s": 1.55, "Vzz_1e21_V_per_m2": -18.6, "asymmetry": 0.17, "Vzz_axis": "at 31° to its shortest bond (to P)"}}}, "structure": {"cell": {"a": 13.204, "b": 9.806, "c": 11.081}, "sites": [["In", "4c", 0.1816, 0.25, 0.0065], ["Sn", "4c", 0.3368, 0.25, 0.4136], ["P", "4c", 0.0288, 0.25, 0.162], ["P", "4c", 0.0897, 0.25, 0.6098], ["P", "4c", 0.33, 0.25, 0.1651], ["P", "4c", 0.4492, 0.25, 0.7779], ["P", "8d", 0.0288, 0.5772, 0.1501], ["P", "8d", 0.0619, 0.0807, 0.2892], ["P", "8d", 0.0791, 0.5785, 0.5926], ["P", "8d", 0.135, 0.0433, 0.8674], ["P", "8d", 0.1799, 0.0761, 0.6787]], "relaxed_in": "r²SCAN", "starting_structure": "a guess, made by putting other elements into another crystal's structure, and relaxing or resizing it with learned potentials"}, "ground_state": {"method": "r²SCAN", "program": "dft", "energy_above_hull_meV_per_atom": 36, "magnetic_order": "none"}, "notes_on_the_results": {"notes": ["By Löwdin's projections, Sn's valence shell holds 1.81 s and 1.95 p electrons, of which the p orbital along the axis of Vzz holds 0.79 electrons, and the two across it 0.58 each on average. These counts move charge from anions to cations, so they compare only between sites with like neighbours, and to about 0.03 electron. In our tests such counts followed large changes of a gradient, but not always those of about 10%. In a few test crystals an s electron was worth about +3.6 mm/s of shift, and a p electron −0.4.", "The remaining notes are on the crystal's structure and ground state.", "The ground state's Fermi level lies about 0.4 eV above a gap of about 1.3 eV, with 4 electrons between them for every 64 atoms."]}, "run_times": {"this_property": ["r²SCAN single point with electric field gradients, 2 runs (64 atoms): 47 s (72 k-points) and 52 s (54 k-points) on 16 vCPUs (AMD EPYC).", "r²SCAN single point (64 atoms, 72 k-points): 1.7 min on 16 vCPUs (AMD EPYC).", "Together these used 53 vCPU-minutes."]}}